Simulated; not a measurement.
{"formula": "Ba4OSe3", "space_group": "Pmm2", "property": "Bader charges", "method": {"name": "r²SCAN+rVV10, with Bader's analysis of the density", "program": "our DFT code", "known_error": "In our tests on over 100 crystals, our DFT code's and VASP's mean charges of an element differed by 0.01 e in the median, and by about 0.3 e at most, in perchlorates, where our DFT code's match a calculation with all the electrons."}, "notes": ["Sites are numbered by element in the order of the structure's list, and are given only where an element's atoms differ by 0.05 e or more.", "A Bader charge is not an oxidation state: in a salt it's usually smaller, and in an alloy it also counts how the atoms share the space.", "Our own script averages the atoms' charges, and gives any maximum of the density on a bond between two like atoms of a non-metal or metalloid to those atoms.", "The remaining notes are on the crystal's structure and ground state.", "The gap in r²SCAN+rVV10 is typically 20 to 30% too narrow, by our tests."], "values": {"mean_charges_e": {"Ba": 1.44, "O": -1.48, "Se": -1.42}, "charges_of_unlike_sites_e": {"Ba1": 1.38, "Ba2": 1.42, "Ba3": 1.47}, "mean_basin_volumes_Å3": {"Ba": 28.5, "O": 24.0, "Se": 41.7}}, "structure": {"cell": {"a": 4.442, "b": 9.029, "c": 6.563}, "sites": [["Ba", "1a", 0, 0, 0], ["Ba", "1b", 0, 0.5, 0.0693], ["Ba", "2h", 0.5, 0.2184, 0.5637], ["O", "1a", 0, 0, 0.6225], ["Se", "1b", 0, 0.5, 0.5705], ["Se", "2h", 0.5, 0.2449, 0.0714]], "relaxed_in": "r²SCAN+rVV10", "starting_structure": "a calculated one from the Open Quantum Materials Database"}, "ground_state": {"method": "r²SCAN+rVV10", "program": "our DFT code", "energy_above_hull_meV_per_atom": 119, "magnetic_order": "none"}, "notes_on_the_results": {"notes": ["The remaining notes are on the crystal's structure and ground state.", "The crystal's relaxation began in space group Pm with 8 atoms in the primitive cell, and ended within 0.03 Å of the higher symmetry of space group Pmm2."]}, "run_times": {"this_property": ["Our DFT code, r²SCAN+rVV10 single point with Bader charges (8 atoms, 144 k-points): 41 s on 4 vCPUs (AMD EPYC)."]}}